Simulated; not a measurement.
{"formula": "Ba2FeSbSe5", "space_group": "Pnma", "property": "band gap and magnetic moments under pressure", "method": {"name": "r²SCAN+rVV10, from cells of slightly less and more volume with the shape and atoms relaxed, at 0 K", "program": "dft", "known_error": "In our tests of r²SCAN on nine mostly stiff crystals without moments, the gap's dE/d ln V was on average 1.0 eV from the measured one and its dE/dP 7 meV per GPa, though a soft crystal's error per GPa can be many times that, and those tests say nothing of a magnet's slopes."}, "notes": ["The slopes leave out spin–orbit coupling, which can change them.", "The remaining notes are on the crystal's structure and ground state.", "Without a U, the gap in r²SCAN+rVV10 of a compound with moments on an open d shell can be several times too narrow.", "r²SCAN+rVV10 can choose the wrong magnetic order, or give one to a crystal that really has none."], "values": {"gap_slope_with_pressure_meV_per_GPa": -94.0, "gap_slope_with_log_volume_eV": 2.87, "least_direct_gap_slope_with_log_volume_eV": 2.13, "log_moment_slope_with_log_volume": 0.15, "hydrostatic_bulk_modulus_GPa": 30.5}, "structure": {"cell": {"a": 12.644, "b": 9.13, "c": 9.201}, "sites": [["Ba", "8d", 0.1754, 0.0078, 0.121], ["Fe", "4c", 0.4023, 0.25, 0.3317], ["Sb", "4c", 0.4726, 0.25, 0.9853], ["Se", "4c", 0.0066, 0.25, 0.9598], ["Se", "4c", 0.2208, 0.25, 0.3895], ["Se", "4c", 0.2828, 0.25, 0.8808], ["Se", "8d", 0.0582, 0.5404, 0.6828]], "relaxed_in": "r²SCAN+rVV10", "starting_structure": "a calculated one from the Materials Cloud three-dimensional crystals database, as copied in the data set Massive Atomic Diversity"}, "ground_state": {"method": "r²SCAN+rVV10", "program": "dft", "energy_above_hull_meV_per_atom": 0, "band_gap_eV": 1.1, "band_gap_with_spin_orbit_eV": 1.07, "magnetic_order": "antiferromagnetic"}, "notes_on_the_results": {"notes": ["With 2% less and more volume (steps of 0.02 in ln V), and the shape and atoms relaxed, in the same magnetic order, the pressure changes by +0.64 and −0.58 GPa, which is a bulk modulus of 30.5 GPa. Each 1% of volume changes a by 0.31%, b by 0.22% and c by 0.47%.", "The r²SCAN+rVV10 gap changes by −58 meV when squeezed and by +56 meV when stretched, so dE/d ln V is 2.87 eV and dE/dP is −94.0 meV per GPa.", "The least direct gap changes by −44 meV when squeezed and by +41 meV when stretched, so its dE/d ln V is 2.13 eV and its dE/dP is −69.7 meV per GPa.", "The integral of the spin density's size, which is 0.55 μB per atom, changes by −0.31% when squeezed and by +0.28% when stretched, so d ln m/d ln V is 0.15."]}, "run_times": {"this_property": ["r²SCAN+rVV10 relaxation in a fixed cell, 7 runs (72 atoms, 16 k-points, spin-polarised): from 2.8 min (3 steps) to 5.0 min (5 steps) on 16 vCPUs (AMD EPYC), summing to 29 min.", "r²SCAN+rVV10 single point with band energies, 3 runs (72 atoms, 16 k-points, bands at 24 k-points, spin-polarised): 4.1 to 4.6 min each on 16 vCPUs (AMD EPYC), summing to 13 min.", "Together these used 11 vCPU-hours."]}}